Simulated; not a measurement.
{"formula": "La4SbAs3", "space_group": "Pmmm", "property": "electric field gradients and quadrupole couplings", "method": {"name": "r²SCAN+rVV10", "program": "dft", "known_error": "In our tests on 74 crystals, 83 quadrupole couplings of various elements lay typically 10% from the measured ones, and within 25% four times in five, though small ones can be far off."}, "notes": ["The gradients are for atoms at rest. Vzz is the tensor's principal value of largest size. A coupling is the size of eQVzz/h, for the isotope's tabulated quadrupole moment Q (Stone, IAEA, INDC(NDS)-0833, 2021). A site's number counts its element's sites in the structure's order.", "Spin–orbit coupling is left out, which can move the gradients at and beside Sb. In our tests it moved some heavy elements' by next to nothing, and Bi's in Bi₂Se₃ by over half.", "At La1, La2, La3 and Sb, a coarser mesh of k-points may change the gradient by up to a quarter, or by 0.04 × 10²¹ V/m² where it is small."], "caution": "The crystal's structure or ground state is in some doubt; see the notes after the results.", "structure": {"cell": {"a": 4.42, "b": 6.279, "c": 8.875}, "sites": [["La", "1a", 0, 0, 0], ["La", "1c", 0, 0, 0.5], ["La", "2t", 0.5, 0.5, 0.262], ["Sb", "1e", 0, 0.5, 0], ["As", "1g", 0, 0.5, 0.5], ["As", "2s", 0.5, 0, 0.2522]], "relaxed_in": "r²SCAN+rVV10", "starting_structure": "a calculated one from the Alexandria database"}, "values": {"sites": {"La1": {"Vzz_1e21_V_per_m2": -2.64, "asymmetry": 0.23, "isotope": "139La", "quadrupole_coupling_size_MHz": 13.2, "highest_NQR_line_MHz": 2.8}, "La2": {"Vzz_1e21_V_per_m2": 1.73, "asymmetry": 0.19, "isotope": "139La", "quadrupole_coupling_size_MHz": 8.61, "highest_NQR_line_MHz": 1.84}, "La3": {"Vzz_1e21_V_per_m2": 1.26, "asymmetry": 0.39, "isotope": "139La", "quadrupole_coupling_size_MHz": 6.26, "highest_NQR_line_MHz": 1.32}, "Sb": {"Vzz_1e21_V_per_m2": -2.17, "asymmetry": 0.45, "isotope": "121Sb", "quadrupole_coupling_size_MHz": 28.6, "highest_NQR_line_MHz": 8.25}, "As1": {"Vzz_1e21_V_per_m2": 1.48, "asymmetry": 0.17, "Vzz_axis": "along b (towards a neighbouring La)", "isotope": "75As", "quadrupole_coupling_size_MHz": 11.1, "highest_NQR_line_MHz": 5.58}, "As2": {"Vzz_1e21_V_per_m2": 0.53, "asymmetry": 0.27, "Vzz_axis": "along b (towards a neighbouring La)", "isotope": "75As", "quadrupole_coupling_size_MHz": 4.02, "highest_NQR_line_MHz": 2.03}}}, "ground_state": {"method": "r²SCAN+rVV10", "program": "dft", "energy_above_hull_meV_per_atom": 25, "magnetic_order": "none"}, "notes_on_the_results": {"notes": ["By Löwdin's projections, As1's p orbital along the axis of Vzz holds 1.33 electrons, and the two across it 1.33 each on average; As2's p orbital along the axis of Vzz holds 1.33 electrons, and the two across it 1.34 each on average. These counts move charge from anions to cations, so they compare only between sites with like neighbours, and to about 0.03 electron. In our tests an imbalance of under 0.2 electron followed the gradient poorly.", "The remaining notes are on the crystal's structure and ground state.", "The ground state's bands, in r²SCAN+rVV10, touch or overlap only slightly, and that functional can close a real gap."]}, "run_times": {"this_property": ["r²SCAN+rVV10 single point with electric field gradients, 2 runs (8 atoms): 15 s (700 k-points) and 22 s (1,638 k-points) on 16 vCPUs (AMD EPYC).", "r²SCAN+rVV10 single point (8 atoms, 360 k-points): 16 s on 16 vCPUs (AMD EPYC).", "Together these used 14 vCPU-minutes."]}}